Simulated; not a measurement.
{"formula": "BaMg2Ir", "space_group": "Cmcm", "property": "relaxed structure and formation energy", "method": {"name": "r²SCAN", "program": "our DFT code", "known_error": "On alloys and other crystals with few anions or none in our tests, it missed measured formation enthalpies by 0.05 eV per atom and volumes by 1.5% on average. Its competing phases and elements may have used one too. Put on one zero, their energies agreed within 0.13 meV per atom in nine of ten, but about one magnetic run in fifty ended in another state."}, "notes": ["A learned potential took the relaxation's first steps, and DFT finished it. No distortion of lower symmetry was looked for, except any that an order of spins or orbitals brings, so the crystal may be unstable against one.", "The values with spin–orbit coupling rest on a further run, with no atom moved. All the others leave it out. In our tests on six compounds, our DFT code and VASP differed by 0.01 eV per atom on average in the coupling's effect on the formation energy.", "The hull is built from a list of measured and predicted phases of these elements, in the same method. Most of those were relaxed by a learned potential and then loosely by DFT, which in a few left the potential's cell as it was.", "In our tests the cohesive energies of 22 transition metals missed by 0.4 eV per atom on average, and a compound carries its elements' errors in proportion.", "The states at the Fermi level are averaged over about 0.1 eV.", "The formation energy is relative to bcc Ba, hcp Mg and fcc Ir.", "Our list of phases has no other structure of this formula, so none was compared."], "structure": {"cell": {"a": 4.414, "b": 11.643, "c": 8.114}, "sites": [["Ba", "4c", 0, 0.0471, 0.25], ["Mg", "8f", 0, 0.3186, 0.0656], ["Ir", "4c", 0, 0.7715, 0.25]], "relaxed_in": "r²SCAN", "before_relaxation": {"source": "a calculated one, made by putting other elements into a structure from the Materials Project or the Crystallography Open Database and relaxing it with the learned potential PET-OMat", "space_group": "Cmcm", "cell": {"a": 4.375, "b": 11.769, "c": 8.258}, "sites": [["Ba", "4c", 0, 0.047, 0.25], ["Mg", "8f", 0, 0.3172, 0.0665], ["Ir", "4c", 0, 0.7645, 0.25]]}}, "values": {"formation_energy_eV_per_atom": -0.293, "energy_above_hull_meV_per_atom": 18, "cohesive_energy_eV_per_atom": 3.44, "band_gap_eV": 0.0, "states_at_fermi_level_per_eV_per_atom": 0.56, "unenhanced_sommerfeld_coefficient_mJ_per_K2_per_mol_of_atoms": 1.32, "density_g_per_cm3": 6.02, "volume_Å3_per_atom": 26.06, "magnetic_order": "none", "formation_energy_with_spin_orbit_eV_per_atom": -0.272, "band_gap_with_spin_orbit_eV": 0.0, "states_at_fermi_level_with_spin_orbit_per_eV_per_atom": 0.58, "dimensions_of_bonding": 3, "is_polar": false, "nearest_neighbours_Å": {"Mg–Ir": 2.72, "Ba–Ir": 3.21}, "neighbours": {"Ba": "3 Ir (1 at 3.21 and 2 at 3.42 Å) and 10 Mg (2 at 3.50, 4 at 3.72 and 4 at 3.77 Å)", "Mg": "3 Ir (2 at 2.72 and 1 at 2.77 Å), 3 Mg (2 at 2.92 and 1 at 2.99 Å) and 5 Ba (1 at 3.50, 2 at 3.72 and 2 at 3.77 Å)", "Ir": "6 Mg (4 at 2.72 and 2 at 2.77 Å) and 3 Ba (1 at 3.21 and 2 at 3.42 Å)"}, "lowest_mixture_of_other_formulas": [{"formula": "Mg3Ir", "space_group": "P6_3cm", "share_of_atoms": 0.667, "formation_energy_eV_per_atom": -0.35, "structure_is_from": "the Materials Project"}, {"formula": "Ba4Ir", "space_group": "Cmmm", "share_of_atoms": 0.271, "formation_energy_eV_per_atom": -0.211, "structure_is_from": "OQMD"}, {"formula": "Ba8Ir7", "space_group": "P-6m2", "share_of_atoms": 0.062, "formation_energy_eV_per_atom": -0.312, "structure_is_from": "our own calculations"}], "energy_above_that_mixture_meV_per_atom": 18}, "notes_on_the_results": {"notes": ["The relaxed crystal is itself among the listed phases, one from OQMD.", "No lower state came from starting with parallel or opposed spins."]}, "run_times": {"relaxation_and_ground_state": ["Our DFT code, r²SCAN single point, 7 runs (8 atoms): from 15 s (192 k-points, light settings) to 40 s (162 k-points, spin-polarised, light settings) on 4 vCPUs (AMD EPYC), summing to 3.0 min.", "Our DFT code, r²SCAN single point, 4 runs (16 atoms, 96 k-points, spin-polarised, light settings): 16 to 22 s each on 16 vCPUs (AMD EPYC), summing to 72 s.", "Our DFT code, r²SCAN relaxation (8 atoms, 240 k-points, 5 steps): 14 s on 16 vCPUs (AMD EPYC).", "Our DFT code, r²SCAN single point with band energies (8 atoms, 240 k-points, bands at 172 k-points): 15 s on 16 vCPUs (AMD EPYC).", "Our DFT code, r²SCAN single point with density of states (8 atoms, 96 k-points, 768-point k-mesh for the density of states): 35 s on 4 vCPUs (AMD EPYC).", "Our DFT code, r²SCAN+SOC single point with density of states (8 atoms, 96 k-points, 768-point k-mesh for the density of states): 22 s on 16 vCPUs (AMD EPYC).", "Together these used 47 vCPU-minutes."]}}